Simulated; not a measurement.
{"material": "amorphous MgAl₂O₄", "defect": "Os in place of Mg", "method": "These results are calculated by density functional theory, in the hybrid HSE06 unless a key names another functional. The film is modelled by 6 periodic cells, with no surface, which were chosen from 8 for a low energy and a wide gap. First the learned potential PET-MAD-S 1.6 quenched them from the melt at about 60 K/ps, with springs to keep hot anions from pairing. r²SCAN then aged each by keeping whichever of over 100 local disturbances lowered it, and r²SCAN+rVV10 relaxed it to zero stress. Plain r²SCAN then relaxed its atoms once more. Each site is a random Mg atom of a cell. The film only relaxes about the defect, and isn't melted or annealed with it, so an impurity that was there during growth may be bonded otherwise. Our plane-wave PAW DFT code relaxed each charge at fixed volume and spin, first in r²SCAN (500 eV) from distorted starts and from the neighbouring charges' structures, and then in HSE06 (450 eV) from the best of those, at the k-point (¼, ¼, ¼), with Γ too for the band edges. Spin–orbit coupling and zero-point motion are left out. Charged cells have Kumagai and Oba's correction, and vertical levels that of Gake et al., both in our own code, with the film's dielectric constants from perturbation theory in r²SCAN, at Γ in one to three of its cells.", "known_error": "In our tests, mostly on vacancies, H and main-group guests in oxides and nitrides, a site's thermodynamic level in HSE06 moved by 0.05 eV in VASP at the same structures (root mean square), by 0.2 in a cell four times as large, and by 0.2 with 60% more starts, which moved a mean of six sites by 0.1. Most hardly moved, and a few by 1 eV or more. Those starts moved HSE06's vertical levels by 0.4 eV, and formation energies in both HSE06 and r²SCAN by 0.2, apart from two sites in Si₃N₄. Where we compared them, HSE06's gaps of such cells lay from about 1.5 eV under measured ones (SiO₂ and AlN) to about 1 over (Nb₂O₅), so whether a level near an edge is in a real film's gap isn't settled.", "check_against_measurements": "In HSE06, eleven vertical levels in amorphous oxides were 0.9 eV from measured absorption, photoemission and detrapping energies (root mean square), which misses our bar of 0.6, though an absorption also has the attraction that these leave out. The error in a change was 1.2 eV, against 2.1 for predicting none. HSE06's thermodynamic levels in two silicate glasses failed against redox potentials in melts: under 80% of pairs were in order, and changes were worse than predicting none. A melt compensates each charge and these cells don't, and the errors follow the defect's charge, by about 1 eV for each unit.", "definitions": "A level is the Fermi level at which two relaxed charges are equal in energy, whatever barrier lies between them. A vertical level keeps the atoms of its first charge, and has no attraction between electron and hole. Each method's edges are its own highest filled and lowest empty levels of the same cell with nothing added. They can be tail states, and they and the film's own traps can lie on the miscoordinated atoms that a fast quench leaves. U is the level at which a charge gains an electron less that at which it loses one. It is given only at sites where every carrier is on or beside the defect, and the spin on the Os changes in both steps with no bond between anions made or broken, so its mean needn't be the difference of the mean levels. A carrier counts as spread if under about half of it lies in a sphere of 15 atoms' volume. So small a cell can't hold a shallow, hydrogen-like state. A state with no unpaired electron is spin-restricted. Each method has its own state of each charge, which is the lowest that it found, except that one with a spread carrier has to be 0.7 eV lower to count, and one with a carrier trapped elsewhere 0.5 eV. Charges that weren't tried can be lower, as the film itself can trap further carriers. A bond is any contact within 0.45 Å of the covalent radii's sum that no third atom bridges at over 80°. Formation energies have the Fermi level at the method's own valence edge, and exchange atoms with hcp Os and hcp Mg. They leave out what the glass itself gained, where undoing the defect shows a gain. If the Os held all the change, its formal valence would be the charge plus 2. An atom's spin or share is that in its Voronoi cell.", "charges_tried": ["+3", "+2", "+1", "0", "−1"], "charges_left_out_as_too_large_for_the_cell": ["+4"], "site": "2 of 6", "place_angstrom": [10.3, 2.08, 9.4], "bonds_of_the_Mg_that_was_there_in_r2scan": "O at 1.99, O at 2.04, O at 2.10, O at 2.11, O at 2.19, O at 2.21 Å", "the_host_cells_atoms_by_number_of_bonds_in_r2scan": {"Al": {"4": 19, "5": 10, "6": 1}, "Mg": {"4": 4, "5": 9, "6": 2}, "O": {"3": 37, "4": 21, "5": 2}}, "structure_before_relaxing_made_from_the_r2scan_host": {"lattice_angstrom": [[10.56, -0.087, -0.079], [-0.087, 10.398, -0.064], [-0.079, -0.064, 10.537]], "positions_angstrom": {"Al1": [5.94, 4.64, 3.95], "Al2": [5.95, 8.76, 10.22], "Al3": [5.32, 10.09, 2.38], "Al4": [1.57, 4.06, 5.1], "Al5": [8.89, 0.0, 6.68], "Al6": [9.71, 3.0, 6.85], "Al7": [7.87, 10.24, 4.1], "Al8": [3.29, 1.62, 6.0], "Al9": [7.21, 6.09, 9.44], "Al10": [3.18, 3.06, 10.16], "Al11": [3.85, 9.22, 8.39], "Al12": [7.29, 5.31, 6.71], "Al13": [7.19, 7.39, 4.43], "Al14": [5.62, 9.8, 5.71], "Al15": [7.66, 0.69, 9.35], "Al16": [1.58, 4.3, 8.34], "Al17": [3.23, 5.03, 2.87], "Al18": [1.91, 7.24, 1.39], "Al19": [8.94, 4.17, 0.92], "Al20": [9.5, 0.74, 1.58], "Al21": [7.02, 2.3, 2.41], "Al22": [2.99, 9.63, 4.07], "Al23": [2.11, 7.1, 7.51], "Al24": [0.29, 9.25, 0.01], "Al25": [0.28, 5.65, 2.69], "Al26": [8.62, 8.23, 8.34], "Al27": [1.85, 6.88, 4.58], "Al28": [1.07, 2.92, 1.7], "Al29": [1.96, 0.83, 8.61], "Al30": [5.17, 1.2, 8.77], "Mg31": [10.23, 6.02, 9.62], "Mg32": [6.69, 2.31, 6.57], "Mg33": [3.83, 2.1, 2.9], "Mg34": [4.25, 4.38, 7.03], "Mg35": [4.41, 6.1, 9.24], "Mg36": [8.94, 4.28, 4.41], "Mg37": [4.57, 6.79, 5.51], "Mg38": [6.35, 3.65, 9.91], "Mg39": [0.56, 1.37, 4.51], "Mg40": [9.75, 6.82, 6.17], "Mg41": [5.39, 6.77, 1.65], "Mg42": [0.98, 9.42, 6.35], "Mg43": [2.75, 0.15, 0.73], "Mg44": [10.33, 8.89, 3.32], "O45": [0.87, 0.31, 9.89], "O46": [1.13, 6.06, 8.43], "O47": [6.85, 2.01, 8.51], "O48": [5.71, 8.7, 1.39], "O49": [0.41, 5.51, 4.59], "O50": [5.92, 5.77, 0.06], "O51": [4.77, 2.57, 9.85], "O52": [8.52, 5.19, 10.15], "O53": [1.61, 4.31, 2.65], "O54": [6.11, 6.34, 3.42], "O55": [0.61, 6.15, 0.96], "O56": [1.29, 9.89, 4.38], "O57": [5.68, 4.97, 5.69], "O58": [5.03, 10.1, 7.43], "O59": [9.62, 1.39, 7.53], "O60": [6.12, 9.73, 3.87], "O61": [10.45, 3.32, 0.46], "O62": [2.68, 2.33, 1.16], "O63": [8.12, 0.9, 2.69], "O64": [4.63, 2.36, 6.94], "O65": [4.52, 8.06, 9.48], "O66": [2.53, 2.45, 4.56], "O67": [10.39, 3.8, 8.21], "O68": [9.96, 8.0, 9.45], "O69": [9.0, 1.08, -0.07], "O70": [9.61, 8.75, 6.77], "O71": [0.25, 1.66, 2.55], "O72": [1.13, 7.42, 6.07], "O73": [-0.03, 3.13, 5.34], "O74": [9.53, 0.26, 4.97], "O75": [7.96, 9.85, 8.13], "O76": [8.36, 6.48, 7.75], "O77": [3.07, 4.66, 9.46], "O78": [8.13, 3.71, 6.42], "O79": [8.14, 6.05, 5.21], "O80": [3.52, 0.34, 9.36], "O81": [7.22, 0.48, 5.85], "O82": [3.3, 7.98, 4.54], "O83": [6.11, 8.03, 5.73], "O84": [5.53, 1.43, 2.25], "O85": [2.94, 5.44, 4.57], "O86": [2.28, 4.03, 6.73], "O87": [1.94, 0.85, 6.87], "O88": [2.26, 8.82, 7.86], "O89": [4.11, 0.25, 5.17], "O90": [1.86, 2.53, 9.07], "O91": [3.5, 10.23, 2.47], "O92": [10.05, 9.51, 1.48], "O93": [7.49, 3.19, 0.99], "O94": [1.05, 7.36, 3.04], "O95": [9.29, 4.79, 2.52], "O96": [6.24, 5.06, 8.22], "O97": [1.91, 8.72, 0.55], "O98": [3.41, 6.4, 1.8], "O99": [7.15, 3.38, 3.81], "O100": [6.13, 0.09, 10.0], "O101": [7.28, 7.84, 9.6], "O102": [3.73, 6.42, 7.29], "O103": [4.6, 3.99, 2.98], "O104": [8.44, 8.5, 3.86], "Os105": [10.3, 2.08, 9.4]}}, "gap_in_hse06_ev": 5.35, "gap_in_r2scan_ev": 4.29, "levels": [{"charges": "+3/+2", "above_valence_edge_in_hse06_ev": 0.85, "below_conduction_edge_in_hse06_ev": 4.5, "above_valence_edge_in_r2scan_ev": 0.27}, {"charges": "+2/+1", "above_valence_edge_in_hse06_ev": 2.36, "below_conduction_edge_in_hse06_ev": 2.99, "above_valence_edge_in_r2scan_ev": 1.58}, {"charges": "+1/0", "above_valence_edge_in_hse06_ev": 3.36, "below_conduction_edge_in_hse06_ev": 1.99, "above_valence_edge_in_r2scan_ev": 2.51}, {"charges": "0/−1", "above_valence_edge_in_hse06_ev": 4.37, "below_conduction_edge_in_hse06_ev": 0.98, "above_valence_edge_in_r2scan_ev": 3.54}], "vertical_levels": [{"from_charge": "+3", "to_charge": "+2", "above_valence_edge_in_hse06_ev": 1.87, "below_conduction_edge_in_hse06_ev": 3.48}, {"from_charge": "+2", "to_charge": "+3", "above_valence_edge_in_hse06_ev": -0.08, "below_conduction_edge_in_hse06_ev": 5.43, "notes_on_hse06": ["Here it lies within the valence band."]}, {"from_charge": "+2", "to_charge": "+1", "above_valence_edge_in_hse06_ev": 3.56, "below_conduction_edge_in_hse06_ev": 1.79}, {"from_charge": "+1", "to_charge": "+2", "above_valence_edge_in_hse06_ev": 1.24, "below_conduction_edge_in_hse06_ev": 4.11}, {"from_charge": "+1", "to_charge": "0", "above_valence_edge_in_hse06_ev": 5.15, "below_conduction_edge_in_hse06_ev": 0.2}, {"from_charge": "0", "to_charge": "+1", "above_valence_edge_in_hse06_ev": 1.69, "below_conduction_edge_in_hse06_ev": 3.66}, {"from_charge": "0", "to_charge": "−1", "above_valence_edge_in_hse06_ev": 5.46, "below_conduction_edge_in_hse06_ev": -0.11, "notes_on_hse06": ["Here it lies within the conduction band."]}, {"from_charge": "−1", "to_charge": "0", "above_valence_edge_in_hse06_ev": 3.23, "below_conduction_edge_in_hse06_ev": 2.12}], "u_by_charge_in_hse06_ev": {"+2": 1.51, "+1": 1.0, "0": 1.01}, "states_in_hse06": [{"charge": "+3", "unpaired_electrons": 3, "carriers": "on or beside the defect", "lowest_of_the_charges_tried_at_fermi_levels": "below 0.85 eV", "formation_energy_in_r2scan_ev": 3.33, "correction_included_in_hse06_ev": 2.56, "bonds_of_the_added_Os": "O at 1.95, O at 1.96, O at 1.96, O at 1.98, O at 1.99, O at 1.99 Å", "atoms_with_most_spin": [{"atom": "Os105", "spin": 2.02}, {"atom": "O59", "spin": 0.18, "from_the_added_atom_angstrom": 2.0, "bonds": "Al at 1.80, Al at 1.89, Os at 1.98 Å"}, {"atom": "O45", "spin": 0.16, "from_the_added_atom_angstrom": 2.0, "bonds": "Al at 1.83, Al at 1.84, Os at 1.96 Å"}, {"atom": "O61", "spin": 0.16, "from_the_added_atom_angstrom": 1.9, "bonds": "Al at 1.80, Os at 1.95, Al at 1.96 Å"}], "other_minima": [{"uncorrected_energy_over_this_in_hse06_ev": 0.26, "unpaired_electrons": 1}], "unpaired_electrons_tried_in_either_method": [1, 3], "starts": {"HSE06": 2, "r²SCAN": 17}, "largest_force_ev_per_angstrom": 0.035, "relaxed_positions_of_atoms_that_moved_over_0.15_angstrom": {"Al3": [5.47, 10.04, 2.49], "Al7": [8.03, 10.23, 4.2], "Al11": [3.87, 8.91, 8.21], "Al16": [1.64, 4.45, 8.29], "Al23": [1.86, 7.36, 7.56], "Al29": [2.03, 0.46, 8.47], "Mg34": [4.42, 4.16, 7.19], "Mg35": [4.26, 6.2, 9.42], "Mg40": [9.66, 6.93, 5.97], "Mg42": [0.73, 9.59, 6.08], "Mg43": [3.5, -0.71, 0.5], "Mg44": [10.42, 8.85, 3.13], "O45": [0.66, 0.33, 9.69], "O48": [5.89, 8.7, 1.42], "O51": [4.73, 2.57, 9.69], "O56": [1.32, 9.94, 4.18], "O59": [9.76, 1.44, 7.62], "O60": [6.32, 9.57, 3.93], "O61": [10.57, 3.29, 0.37], "O62": [2.75, 2.57, 1.18], "O64": [4.67, 2.21, 6.91], "O65": [4.36, 8.23, 9.79], "O69": [9.07, 1.3, -0.1], "O72": [1.05, 7.6, 6.03], "O74": [9.66, 0.34, 5.18], "O75": [8.09, 9.93, 8.31], "O84": [5.6, 1.39, 2.41], "O86": [2.39, 4.18, 6.75], "O88": [2.04, 9.05, 8.01], "O90": [1.8, 2.41, 9.01], "O91": [3.67, 9.98, 2.38], "O97": [1.81, 8.63, 0.47], "O101": [7.15, 7.8, 9.44], "O102": [3.65, 7.13, 7.52], "O104": [8.63, 8.49, 3.98], "Os105": [10.47, 2.03, 9.37]}}, {"charge": "+2", "unpaired_electrons": 2, "carriers": "on or beside the defect", "lowest_of_the_charges_tried_at_fermi_levels": "above 0.85 eV and below 2.36 eV", "formation_energy_in_r2scan_ev": 3.6, "correction_included_in_hse06_ev": 1.24, "bonds_of_the_added_Os": "O at 1.99, O at 2.01, O at 2.03, O at 2.03, O at 2.03, O at 2.04 Å", "atoms_with_most_spin": [{"atom": "Os105", "spin": 1.43}, {"atom": "O59", "spin": 0.11, "from_the_added_atom_angstrom": 2.0, "bonds": "Al at 1.77, Al at 1.84, Os at 2.04 Å"}, {"atom": "O45", "spin": 0.1, "from_the_added_atom_angstrom": 2.0, "bonds": "Al at 1.81, Al at 1.81, Os at 1.99 Å"}], "other_minima": [{"uncorrected_energy_over_this_in_hse06_ev": 0.91, "unpaired_electrons": 4}], "unpaired_electrons_tried_in_either_method": [0, 2, 4], "starts": {"HSE06": 2, "r²SCAN": 17}, "largest_force_ev_per_angstrom": 0.017, "relaxed_positions_of_atoms_that_moved_over_0.15_angstrom": {"Al3": [5.45, 10.03, 2.48], "Al7": [8.02, 10.22, 4.19], "Al11": [3.85, 8.93, 8.21], "Al23": [1.87, 7.35, 7.58], "Al29": [2.01, 0.52, 8.49], "Mg34": [4.38, 4.16, 7.21], "Mg35": [4.28, 6.21, 9.38], "Mg40": [9.65, 6.93, 5.94], "Mg42": [0.77, 9.58, 6.13], "Mg43": [3.49, -0.73, 0.5], "Mg44": [10.41, 8.87, 3.16], "O45": [0.65, 0.3, 9.67], "O48": [5.87, 8.69, 1.42], "O49": [0.33, 5.63, 4.64], "O53": [1.56, 4.36, 2.79], "O56": [1.32, 9.93, 4.21], "O60": [6.31, 9.56, 3.92], "O62": [2.73, 2.64, 1.19], "O65": [4.36, 8.23, 9.78], "O69": [9.03, 1.27, -0.05], "O72": [1.06, 7.57, 6.05], "O74": [9.65, 0.3, 5.13], "O75": [8.08, 9.91, 8.29], "O77": [3.13, 4.59, 9.29], "O84": [5.58, 1.38, 2.42], "O86": [2.37, 4.18, 6.71], "O88": [2.03, 9.06, 7.99], "O91": [3.65, 9.97, 2.38], "O97": [1.8, 8.62, 0.46], "O101": [7.15, 7.79, 9.44], "O102": [3.66, 7.14, 7.51], "O104": [8.61, 8.47, 3.97]}}, {"charge": "+1", "unpaired_electrons": 1, "carriers": "on or beside the defect", "lowest_of_the_charges_tried_at_fermi_levels": "above 2.36 eV and below 3.36 eV", "formation_energy_in_r2scan_ev": 5.18, "correction_included_in_hse06_ev": 0.38, "bonds_of_the_added_Os": "O at 2.04, O at 2.04, O at 2.05, O at 2.08, O at 2.13, O at 2.17 Å", "atoms_with_most_spin": [{"atom": "Os105", "spin": 0.75}], "other_minima": [{"uncorrected_energy_over_this_in_hse06_ev": 0.29, "unpaired_electrons": 3}], "unpaired_electrons_tried_in_either_method": [1, 3, 5], "starts": {"HSE06": 2, "r²SCAN": 16}, "largest_force_ev_per_angstrom": 0.023, "relaxed_positions_of_atoms_that_moved_over_0.15_angstrom": {"Al11": [3.83, 8.99, 8.2], "Al23": [1.89, 7.34, 7.61], "Al29": [1.96, 0.61, 8.5], "Mg34": [4.39, 4.17, 7.26], "Mg35": [4.22, 6.26, 9.42], "Mg40": [9.69, 6.87, 5.98], "Mg42": [0.83, 9.56, 6.18], "Mg43": [3.43, -0.68, 0.47], "O45": [0.64, 0.29, 9.67], "O48": [5.89, 8.7, 1.4], "O53": [1.55, 4.36, 2.79], "O56": [1.35, 9.92, 4.24], "O59": [9.84, 1.35, 7.45], "O60": [6.28, 9.62, 3.9], "O62": [2.74, 2.67, 1.17], "O65": [4.33, 8.28, 9.78], "O69": [8.98, 1.26, 0.01], "O75": [8.1, 9.92, 8.25], "O77": [3.19, 4.59, 9.25], "O86": [2.38, 4.2, 6.7], "O88": [2.02, 9.07, 7.97], "O91": [3.65, 9.96, 2.36], "O97": [1.79, 8.62, 0.46], "O101": [7.12, 7.82, 9.39], "O102": [3.68, 7.16, 7.53]}}, {"charge": "0", "unpaired_electrons": 2, "carriers": "on or beside the defect", "lowest_of_the_charges_tried_at_fermi_levels": "above 3.36 eV and below 4.37 eV", "formation_energy_in_r2scan_ev": 7.69, "bonds_of_the_added_Os": "O at 1.99, O at 2.04, O at 2.06, O at 2.06, Al at 2.97 Å", "atoms_with_most_spin": [{"atom": "Os105", "spin": 1.66}], "other_minima": [{"uncorrected_energy_over_this_in_hse06_ev": 0.27, "unpaired_electrons": 0}], "unpaired_electrons_tried_in_either_method": [0, 2, 4], "starts": {"HSE06": 2, "r²SCAN": 17}, "largest_force_ev_per_angstrom": 0.023, "relaxed_positions_of_atoms_that_moved_over_0.15_angstrom": {"Al6": [9.7, 3.03, 6.7], "Al10": [3.28, 3.16, 10.22], "Al29": [1.88, 0.97, 8.74], "Mg34": [4.17, 4.38, 6.82], "O45": [1.02, 0.3, 10.11], "O59": [9.52, 1.44, 7.37], "O64": [4.62, 2.44, 6.76], "O69": [9.03, 0.89, 0.01], "O90": [2.05, 2.65, 9.1], "Os105": [9.84, 2.18, 9.27]}}, {"charge": "−1", "unpaired_electrons": 1, "carriers": "on or beside the defect", "lowest_of_the_charges_tried_at_fermi_levels": "above 4.37 eV", "formation_energy_in_r2scan_ev": 11.23, "correction_included_in_hse06_ev": 0.01, "bonds_of_the_added_Os": "O at 2.02, O at 2.08, O at 2.08, O at 2.16, Al at 2.49, Al at 2.85 Å", "atoms_with_most_spin": [{"atom": "Os105", "spin": 0.85}], "other_minima": [{"uncorrected_energy_over_this_in_hse06_ev": 0.83, "unpaired_electrons": 3, "carriers": "some trapped elsewhere in the film"}], "unpaired_electrons_tried_in_either_method": [1, 3, 5], "starts": {"HSE06": 2, "r²SCAN": 13}, "largest_force_ev_per_angstrom": 0.031, "relaxed_positions_of_atoms_that_moved_over_0.15_angstrom": {"Al10": [3.32, 3.2, 10.22], "Al15": [7.79, 0.79, 9.24], "Al29": [1.81, 1.03, 8.76], "Al30": [5.2, 1.14, 8.91], "Mg34": [4.14, 4.4, 6.75], "Mg38": [6.51, 3.58, 9.71], "O45": [1.07, 0.25, 10.13], "O47": [6.73, 1.97, 8.38], "O59": [9.63, 1.35, 7.28], "O64": [4.63, 2.51, 6.6], "O65": [4.61, 8.11, 9.36], "O69": [9.06, 0.84, 0.01], "O74": [9.51, 0.17, 4.83], "O77": [3.13, 4.81, 9.56], "O90": [2.13, 2.68, 9.07], "O92": [10.11, 9.44, 1.6], "Os105": [9.86, 2.16, 9.26]}}]}